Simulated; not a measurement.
{"formula": "Cs2Zr(IO3)6", "space_group": "R-3", "property": "core-level shift in X-ray photoemission", "of": {"line": "Zr 3d", "reference": "zirconium, in space group 194"}, "method": {"name": "r²SCAN without spin–orbit coupling, with a core electron taken out of one atom in a supercell of 54 atoms, and the valence electrons relaxed (ΔSCF). Our own script subtracts the reference crystal's result", "program": "VASP 6.6.1, with our DFT code and pydefect 0.10.1 for a charged supercell's images", "known_error": "In our tests on 16 lines of oxides with a gap, 11 shifts were 0.4 to 1.5 eV above the measured ones, by 1.1 on average, and the others, which were Ti's and those of the narrow-gap Bi₂O₂Se, were up to 0.8 below them."}, "notes": ["The hole leaves the supercell charged. The screening part includes a correction of +0.57 eV for its periodic images, with the electrons' permittivity of 3.6 to 3.7 that our DFT code gives in r²SCAN.", "Counted from the valence band's top, as the known error's measurements of such crystals are too, a shift tells as much of that top as of the atom's charge. Counted from the Fermi level, as most spectra are, the line would lie higher by up to that top's real distance from the conduction band. The top is r²SCAN's, whose error differs between kinds of state, so a small shift between two crystals with unlike tops may be the functional's.", "A positive shift is a higher binding energy than the reference's. The initial-state part is from the level's depth in the ground state, and the screening part is positive where the hole is screened less well than in the reference. Satellites, vibrations and surfaces are left out.", "The level's depth is from the crystal's own cell, and the screening part from two runs of the supercell with the same settings, with the hole and without. There the hole's atom is a species of its own, and the others may have softer PAW files.", "The reference was calculated at its measured structure.", "The remaining notes are on the crystal's structure and ground state.", "The gap in r²SCAN is typically 20 to 30% too narrow, by our tests."], "values": {"binding_energy_from_the_valence_band_top_eV": 180.14, "binding_energy_shift_eV": 1.34, "initial_state_part_eV": -0.85, "screening_part_eV": 2.19, "counted_from": "the valence band's top", "reference_counted_from": "the Fermi level"}, "structure": {"cell": {"a": 11.858, "c": 11.83}, "sites": [["Cs", "6c", 0, 0, 0.3377], ["Zr", "3a", 0, 0, 0], ["I", "18f", 0.0187, 0.398, 0.7788], ["O", "18f", 0.0371, 0.1537, 0.1076], ["O", "18f", 0.0362, 0.5793, 0.3574], ["O", "18f", 0.0601, 0.5416, 0.1297]], "relaxed_in": "r²SCAN", "starting_structure": "a measured one from the Crystallography Open Database"}, "ground_state": {"method": "r²SCAN", "program": "our DFT code", "energy_above_hull_meV_per_atom": 0, "magnetic_order": "none"}, "run_times": {"this_property": ["Our DFT code, r²SCAN DFPT permittivity and Born charges with their ground state (27 atoms, 3×3×3 k-mesh, further k-points of its own for the field's response): 18 s on 16 vCPUs (AMD EPYC).", "pydefect, image-charge correction: 2 s on 4 vCPUs (AMD EPYC).", "Its runs, timed or not, include those on its reference."]}}